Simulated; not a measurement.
{"series": "Metals at charge 0 in amorphous TeO₂", "what_changes": "the metal", "about": "These values are gathered from the members' own records, and the series may have further members that aren't given here. A pair of members is compared in the methods that have both. The methods disagree on it if two put it in opposite orders, each by more than any stated margin, and it's otherwise too close to tell if one is within that margin. Signs are counted likewise. A percentage is null where the mean size is within the margin. Agreement between methods doesn't show that they're right.", "quantities": [{"quantity": "the barrier to moving 10 Å from the lowest site, in eV", "methods_and_checks": ["Plane-wave PAW DFT, at Γ, as means over one to four periodic amorphous cells. The cells were quenched by a learned potential, or built by bond switching with an assumed chemistry and annealed by one, and then relaxed by DFT. r²SCAN found the structures. The other methods are single points at its lowest sites and its one or two highest tops, and may themselves prefer others. DD-PBE0 is PBE0 with 1/ε∞ of exact exchange. The guest is one added atom, and a charge is the whole cell's. The barriers missed their check, as singly charged ions' barriers in SiO₂ and As₂Se₃ were about a quarter too low, and most other films and charges are unchecked. Cells scatter by about 20%, and barriers over 2.8 eV are usually too high, as lower chains are missed."], "members": [{"member": "K", "note": "Some have doubts on their state or path.", "r²SCAN+rVV10": 1.88, "PBEsol": 1.69, "HSE06": 1.9}, {"member": "Ti", "note": "Some have doubts on their state or path.", "r²SCAN": 3.74, "r²SCAN+rVV10": 3.71, "PBEsol": 3.36, "HSE06": 3.8, "DD-PBE0": 3.76}, {"member": "Mn", "r²SCAN": 1.38, "r²SCAN+rVV10": 1.39, "PBEsol": 1.32, "HSE06": 1.39, "DD-PBE0": 1.38}, {"member": "Co", "note": "Some have doubts on their state or path.", "r²SCAN": 1.79, "r²SCAN+rVV10": 1.79, "PBEsol": 1.75, "HSE06": 1.82, "DD-PBE0": 1.8}, {"member": "Ni", "note": "Some have doubts on their state or path.", "r²SCAN": 2.22, "r²SCAN+rVV10": 2.22, "HSE06": 2.1, "DD-PBE0": 2.09}, {"member": "Cu", "note": "Some have doubts on their state or path.", "r²SCAN": 1.25, "r²SCAN+rVV10": 1.25, "HSE06": 1.31, "DD-PBE0": 1.24}, {"member": "Mo", "note": "Some have doubts on their state or path.", "r²SCAN": 4.83, "r²SCAN+rVV10": 4.79, "PBEsol": 4.43, "HSE06": 4.88, "DD-PBE0": 4.87}, {"member": "Ru", "note": "Some have doubts on their state or path.", "r²SCAN": 2.91, "r²SCAN+rVV10": 2.9, "PBEsol": 2.74, "HSE06": 3.15}, {"member": "Rh", "note": "Some have doubts on their state or path.", "r²SCAN": 2.09, "r²SCAN+rVV10": 2.09, "PBEsol": 2.13, "HSE06": 2.1, "DD-PBE0": 2.08}, {"member": "Pd", "note": "r²SCAN's cells give 0.93 and 0.80.", "r²SCAN": 0.86, "r²SCAN+rVV10": 0.88, "HSE06": 0.77, "DD-PBE0": 0.78}, {"member": "Ag", "note": "Some have doubts on their state or path.", "r²SCAN": 1.04, "r²SCAN+rVV10": 1.04, "PBEsol": 0.94, "HSE06": 1.08, "DD-PBE0": 1.08}, {"member": "Ta", "note": "Some have doubts on their state or path.", "r²SCAN": 4.65, "r²SCAN+rVV10": 4.64, "PBEsol": 4.03, "HSE06": 4.76, "DD-PBE0": 4.69}, {"member": "W", "note": "Some have doubts on their state or path.", "r²SCAN": 6.22, "r²SCAN+rVV10": 6.18, "PBEsol": 5.46, "HSE06": 6.37, "DD-PBE0": 6.3}, {"member": "Ir", "note": "Some have doubts on their state or path.", "r²SCAN": 3.05, "PBEsol": 2.87, "HSE06": 3.32, "DD-PBE0": 3.28}, {"member": "Pt", "r²SCAN": 2.04, "r²SCAN+rVV10": 2.03, "PBEsol": 2.09, "HSE06": 2.17, "DD-PBE0": 2.16}]}]}